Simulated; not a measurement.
{"formula": "VP2O7", "space_group": "Fdd2", "property": "refractive index and optical absorption", "method": {"name": "r²SCAN+U by independent particles, moved to HSE06's gap, without excitons, local fields, phonons or spin–orbit coupling", "program": "dft", "known_error": "We have no test on magnets, and in our tests on 54 other crystals with direct gaps over 1.2 eV, it missed the refractive index measured below the gap by 3% on average."}, "notes": ["In a magnet one shift for all transitions is crude, and those within an ion's own shell, which colour many such crystals, are missing.", "The onsets share the error of HSE06's gap. In our tests on seven magnetic oxides of Ti or V, HSE06's gap was 0.9 to 2.2 eV wider than the measured one.", "Coordinates of k are in the reciprocal axes of the conventional cell.", "The remaining notes are on the crystal's structure and ground state.", "r²SCAN+U can choose the wrong magnetic order, or give one to a crystal that really has none.", "A U can give moments to a compound with one d electron that really has none, as it does the metal SrVO₃, and VO₂, whose ions really pair."], "caution": "Some of these results are doubtful; see the notes after them.", "values": {"refractive_index_at_long_wavelengths": 1.67, "electronic_permittivity": 2.77, "refractive_index_at_589_nm": 1.68, "refractive_index_at_589_nm_by_polarisation": {"along a": 1.63, "along b": 1.63, "along c": 1.79}, "birefringence_at_long_wavelengths": 0.151, "birefringence_at_589_nm": 0.162, "abbe_number": 52, "onset_of_direct_absorption_at_1_per_μm_eV": 5.44, "onset_above_band_gap_eV": 1.19, "onset_of_direct_absorption_at_10_per_μm_eV": 6.53, "direct_absorption_at_589_nm_per_μm": 0, "efficiency_of_an_ideal_solar_cell_0.5_μm_thick_by_direct_absorption_percent": 0.0}, "structure": {"cell": {"a": 15.522, "b": 15.589, "c": 4.246}, "sites": [["V", "8a", 0, 0, 0], ["P", "16b", 0.0448, 0.2055, 0.2258], ["O", "8a", 0, 0, 0.6271], ["O", "16b", 0.029, 0.1222, 0.07], ["O", "16b", 0.0292, 0.2816, 0.9807], ["O", "16b", 0.1201, 0.4721, 0.6254]], "relaxed_in": "r²SCAN+U (U = 1 eV on V)", "starting_structure": "a calculated one from the Open Quantum Materials Database"}, "ground_state": {"method": "r²SCAN+U", "program": "dft", "energy_above_hull_meV_per_atom": 28, "magnetic_order": "antiferromagnetic"}, "notes_on_the_results": {"notes": ["Every transition is moved up by 1.69 eV, which makes the least direct gap 4.24 eV, as in HSE06. That is also its band gap.", "The transition across r²SCAN+U's least direct gap, at the zone-boundary point k = (1, 1, 0), is forbidden or nearly so: its Kane energy 2|p|²/m is under 0.01 eV. No transition at that point up to 3.0 eV higher has a mean Kane energy of 1 eV.", "Direct absorption that is under 1 per μm, but can still matter in a thick piece, begins at the least direct gap of 4.24 eV.", "Some polarisation reaches 1 per μm at 5.42 eV, but from 5.55 to 5.96 eV none does, and only at 6.30 eV do they all. By axis, it is first reached at 5.43 eV along a, 5.42 eV along b and 6.29 eV along c. In between, the strongest absorption falls back to 0.02 per μm, at 5.62 eV.", "Up to 11 eV, the mean ε₂, smoothed, has a peak of 2.9 at 8.3 eV.", "A weaker band lies below the main absorption, and the onset at 1 per μm may be either's.", "The remaining notes are on the crystal's structure and ground state.", "The crystal lies 28 meV per atom above another structure of this formula, one from Alexandria in space group P-1."]}, "run_times": {"this_property": ["HSE06 single point with band energies (20 atoms, 24 k-points, bands at 1 k-point, spin-polarised): 56 s on 16 vCPUs (AMD EPYC).", "r²SCAN+U single point with independent-particle optics, 2 runs (20 atoms, 160 k-points, spin-polarised): 51 s (1 k-point for the optics, 41 empty bands) and 10 min (67 empty bands) on 16 vCPUs (AMD EPYC).", "Together these used 3.2 vCPU-hours."]}}